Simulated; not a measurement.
{"formula": "BaCa(CO3)2", "space_group": "P2_1/m", "property": "effective masses", "method": {"name": "r²SCAN without spin–orbit coupling or phonons, as the bare bands' conductivity masses, averaged over each edge's carriers at 300 K", "program": "The DFT code and BoltzTraP2 26.3.1", "known_error": "In our tests against HSE06 with spin–orbit coupling, r²SCAN's mean masses were 8% off for the electrons of 12 semiconductors and 13% off for the holes of nine, which were mostly too light."}, "notes": ["A carrier's mass is the harmonic mean over directions.", "The distance to the next band is the least at one k-point, among the states within 0.1 eV of the edge.", "Coordinates of k are in the reciprocal axes of the conventional cell.", "The remaining notes are on the crystal's structure and ground state.", "The gap in r²SCAN is typically 20 to 30% too narrow, by our tests."], "structure": {"cell": {"a": 6.541, "b": 5.249, "c": 8.093, "beta": 106.22}, "sites": [["Ba", "2e", 0.2102, 0.25, 0.3518], ["Ca", "2e", 0.3038, 0.25, 0.8767], ["C", "2e", 0.7478, 0.25, 0.399], ["C", "2e", 0.7531, 0.25, 0.8854], ["O", "2e", 0.6402, 0.25, 0.5086], ["O", "2e", 0.9374, 0.25, 0.8638], ["O", "4f", 0.1923, 0.5382, 0.6538], ["O", "4f", 0.3475, 0.5394, 0.1063]], "relaxed_in": "r²SCAN", "starting_structure": "a calculated one from the Materials Project"}, "values": {"electron_mass_mₑ": 1.7, "electron_masses_by_direction_mₑ": {"along b": 1.1, "at 24° from c": 1.4, "at 24° from the normal to the bc plane": 5.1}, "electron_density_of_states_mass_mₑ": 2.1, "effective_density_of_conduction_states_at_300_K_per_cm3": 7.6e+19, "conduction_bottom_at": "zone-boundary point k = (0.5, 0, −0.5)", "distance_to_the_next_conduction_band_eV": 0.03, "hole_mass_mₑ": 3.0, "hole_masses_by_direction_mₑ": {"along b": 1.7, "at 11° from a": 2.7, "at 11° from the normal to the ab plane": 22}, "hole_density_of_states_mass_mₑ": 3.7, "effective_density_of_valence_states_at_300_K_per_cm3": 1.8e+20, "valence_top_at": "zone-boundary point k = (0.5, 0, 0)", "distance_to_the_next_valence_band_eV": 0.12}, "ground_state": {"method": "r²SCAN", "program": "dft", "energy_above_hull_meV_per_atom": 0, "magnetic_order": "none"}, "notes_on_the_results": {"notes": ["The remaining notes are on the crystal's structure and ground state.", "The crystal's relaxation began in space group P2_1 with 20 atoms in the primitive cell, and ended within 0.03 Å of the higher symmetry of space group P2_1/m."]}, "run_times": {"this_property": ["r²SCAN single point with band energies, 5 runs (20 atoms, 36 k-points): from 9 s (bands at 63 k-points) to 15 s (bands at 320 k-points) on 16 vCPUs (AMD EPYC), summing to 62 s.", "BoltzTraP2, band interpolation and Boltzmann transport (20 atoms, 6 bands, 570 irreducible k-points): 8 s on 4 vCPUs (AMD EPYC).", "Together these used 17 vCPU-minutes."]}}